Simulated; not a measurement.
{"formula": "Ni9InGa2", "space_group": "P4/mmm", "property": "electric field gradients and quadrupole couplings", "method": {"name": "r²SCAN", "program": "our DFT code", "known_error": "In our tests on 74 crystals, none a known magnet or with a U, 83 quadrupole couplings lay typically 10% from the measured ones, but small ones can be far off, and in four salts with nearly degenerate d orbitals Fe's Mössbauer splittings were mostly 1.6 to 3 times too large."}, "notes": ["The gradients are for atoms at rest. Vzz is the tensor's principal value of largest size. A coupling is the size of eQVzz/h, for the isotope's tabulated quadrupole moment Q (Stone, IAEA, INDC(NDS)-0833, 2021). A site's number counts its element's sites in the structure's order.", "Spin–orbit coupling is left out, which can move the gradients at and beside In. In our tests it moved some heavy elements' by next to nothing, and Bi's in Bi₂Se₃ by over half.", "The gradient at Ni1, Ni2, Ni3 and Ni4 is less sure than the known error says. In our repeats of gradients over 0.3 × 10²¹ V/m² that passed our other checks, our DFT code's and VASP's sizes differed by over a quarter at 17 of 48 sites of Ni and 12 of 44 of Ir, against 4% of all others.", "The gradients are those of the magnetic state, whose order, uneven filling of the orbitals or slight distortion can give a site a gradient or an asymmetry that the structure's symmetry forbids. Where it makes a site's atoms differ, the largest is given. An NQR line leaves out the hyperfine field of that order, which would split it.", "The remaining notes are on the crystal's structure and ground state.", "r²SCAN can give a metal moments that are too large, or that the real one lacks, and can choose the wrong order."], "caution": "Some of these results are doubtful; see the notes after them.", "values": {"sites": {"Ni1": {"Vzz_1e21_V_per_m2": -1.27, "asymmetry": 0.0, "isotope": "61Ni", "quadrupole_coupling_size_MHz": 4.96, "highest_NQR_line_MHz": 2.48}, "Ni2": {"Vzz_1e21_V_per_m2": -1.9, "asymmetry": 0.67, "isotope": "61Ni", "quadrupole_coupling_size_MHz": 7.45, "highest_NQR_line_MHz": 3.99}, "Ni3": {"Vzz_1e21_V_per_m2": -1.36, "asymmetry": 0.0, "isotope": "61Ni", "quadrupole_coupling_size_MHz": 5.32, "highest_NQR_line_MHz": 2.66}, "Ni4": {"Vzz_1e21_V_per_m2": -1.27, "asymmetry": 0.31, "isotope": "61Ni", "quadrupole_coupling_size_MHz": 4.98, "highest_NQR_line_MHz": 2.53}, "In": {"Vzz_1e21_V_per_m2": 1.26, "asymmetry": 0.0, "isotope": "115In", "quadrupole_coupling_size_MHz": 23.4, "highest_NQR_line_MHz": 3.91}, "Ga": {"Vzz_1e21_V_per_m2": -0.09, "asymmetry": 0.0, "Vzz_axis": "along c", "isotope": "69Ga", "quadrupole_coupling_size_MHz": 0.375, "highest_NQR_line_MHz": 0.188}}}, "structure": {"cell": {"a": 3.603, "c": 10.728}, "sites": [["Ni", "1a", 0, 0, 0], ["Ni", "2e", 0, 0.5, 0.5], ["Ni", "2g", 0, 0, 0.3388], ["Ni", "4i", 0, 0.5, 0.1792], ["In", "1c", 0.5, 0.5, 0], ["Ga", "2h", 0.5, 0.5, 0.3386]], "relaxed_in": "r²SCAN", "starting_structure": "a calculated one from the Alexandria database"}, "ground_state": {"method": "r²SCAN", "program": "our DFT code", "energy_above_hull_meV_per_atom": 28, "magnetic_order": "ferromagnetic"}, "notes_on_the_results": {"notes": ["By Löwdin's projections, Ga's p orbital along the axis of Vzz holds 0.87 electrons, and the two across it 0.88 each on average. These counts move charge from anions to cations, so they compare only between sites with like neighbours, and to about 0.03 electron. In our tests an imbalance of under 0.2 electron followed the gradient poorly.", "At Ni1, Ni2, Ni3, Ni4 and In, a coarser mesh of k-points may change the gradient by up to a quarter, or by 0.04 × 10²¹ V/m² where it is small."]}, "run_times": {"this_property": ["Our DFT code, r²SCAN single point with electric field gradients, 2 runs (12 atoms, spin-polarised): 43 s (588 k-points) and 63 s (1,296 k-points) on 16 vCPUs (Intel Xeon).", "Our DFT code, r²SCAN single point (12 atoms, 588 k-points, spin-polarised): 20 s on 16 vCPUs (AMD EPYC).", "Together these used 34 vCPU-minutes."]}}